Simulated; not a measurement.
{"material": "amorphous C₆₂B₃₈ at 3.042 g/cm³", "nominal_atomic_percent": {"B": 38.0, "C": 62.0}, "how_its_cells_were_made": "Learned potentials (NEPs) cooled 6 melts of about 100 atoms (starting temperature 4500 to 4900 K) at 10 to 160 K/ps, at the stated density. Of several coolings of each, the amorphous one of lowest energy was annealed by the learned potential PET-MAD. The amorphous ones were 6 from NEP89. VASP, in r²SCAN+rVV10 without spin, then relaxed each glass's atoms at 0 K. Springs hindered gas molecules from forming while it was hot. The density is an input. So fast a quench leaves far more dangling bonds than a real film has, and the composition may really crystallise or unmix.", "cells": 6, "density": {"method": "It's an input.", "g_per_cm3": 3.04}, "pressure": {"method": "The static pressure at that density, in r²SCAN+rVV10 by our DFT code.", "known_error": "It was within 1.5 GPa of VASP's in 19 films. It depends on the quench, and isn't a prediction of a deposited film's stress.", "caution": "Some of these results are doubtful; see the notes after them.", "gpa": 23.9, "notes_on_the_results": {"caution": ["At this density the quenched network is strongly compressed, so the values below aren't those of a film that is free of stress."]}}, "thermal_conductivity": {"method": "Calculated by the harmonic theory of Allen and Feldman, in r²SCAN+rVV10 without spin, by our plane-wave PAW DFT code. That relaxed each cell's atoms again at its volume, to 0.003 eV/Å, and found its force constants by perturbation theory, at 500 eV and the k-point (¼, ¼, ¼). They were interpolated to 4×4×4 wavevectors, with the long-ranged forces of the Born charges. Those forces are left out in cells 2, 3, 5 and 6, where the filled and empty levels at that k-point, which may be a defect's, lie within 0.5 eV, and the levels there are smeared by 0.05 eV. A mode's diffusivity sums its couplings to the others by the heat flux, and we gave that sum's delta function a Gaussian's standard deviation of 2.6 to 2.7 meV, which is four spacings of the lower half of the modes. The modes have Bose–Einstein statistics, and the structure is frozen at every temperature. Anharmonicity, the long free paths of sound waves, any electrons' heat and a film's interfaces are left out.", "known_error": "It failed its check, and can read far too low. For 17 films of silicon nitride, silicon and carbon at room temperature, it gave a median 0.7 of the measured value, and 0.4 to 1.0 for eight in ten. It told them apart no better than one constant does. Hydrogenated silicon came out at a third of the measured value, and a bulk diamond-like carbon at under a tenth. Three carbon films read 0.8 to 1.5 at room temperature, and 0.4 to 0.9 at 100 K.", "numerical_tests": "In tests on ten networks' cells, more k-points moved the value at 300 K by 1% or less, and the Born charges' forces by up to 3%. Twice the atoms raised silicon's by 11%. VASP's force constants, with our own sum, agreed within about 1% in one cell.", "cautions": ["Some of these results are doubtful; see the notes after them."], "at_300_k_w_per_m_k": 2.09, "its_standard_error_over_the_cells": 0.02, "by_cell_at_300_k_w_per_m_k": {"1": 2.11, "2": 2.06, "3": 2.06, "4": 2.07, "5": 2.11, "6": 2.16}, "thermal_diffusivity_at_300_k_mm2_per_s": 0.851, "by_temperature_w_per_m_k": {"100 K": 0.459, "150 K": 0.901, "200 K": 1.35, "250 K": 1.76, "300 K": 2.09, "400 K": 2.59, "500 K": 2.91, "600 K": 3.12}, "notes_on_the_results": {"cautions": ["In every cell, halving or doubling the Gaussian changes the value at 300 K by 11 to 12%.", "In every cell, halving or doubling the Gaussian changes the value at 100 K by 32 to 40%."]}}, "minimum_thermal_conductivity": {"method": "Cahill and Pohl's formula, for comparison, with the speeds of sound from Voigt's averages of VASP's r²SCAN+rVV10 elastic constants. For those a learned potential proposed how the ions follow a strain.", "known_error": "For 17 films, the value at 300 K was a median 0.75 of the measured one, and 0.55 to 1.5 for eight in ten. It told them apart no better than one constant does.", "longitudinal_and_transverse_speeds_km_per_s": [14.8, 8.71], "at_300_k_w_per_m_k": 1.9, "at_high_temperature_w_per_m_k": 5.3}, "thermodynamics": {"method": "Our harmonic sums over the same r²SCAN+rVV10 modes of our DFT code, at constant volume.", "known_error": "They weren't checked against measurements. They leave out anharmonicity, expansion, the glass transition and the configurational entropy.", "heat_capacity_j_per_g_k": {"100 K": 0.0897, "150 K": 0.238, "200 K": 0.423, "250 K": 0.619, "300 K": 0.809, "400 K": 1.14, "500 K": 1.38, "600 K": 1.56}, "vibrational_entropy_at_300_k_j_per_k_and_mole_of_atoms": 4.99, "zero_point_energy_mev_per_atom": 152.0}, "vibrations": {"method": "Our sums over the same harmonic r²SCAN+rVV10 modes and Allen–Feldman diffusivities of our DFT code, with the cells pooled. A participation ratio is 1 where all atoms share a mode's energy equally.", "known_error": "They weren't checked against measurements. In four cells of various glasses, VASP's wavenumbers agreed within about 5 cm⁻¹ (root mean square). So small a cell describes the lowest band poorly, and overstates a localised mode's participation ratio.", "columns": ["per cent of the modes", "their mean diffusivity in mm²/s", "per cent of the conductivity at 300 K", "their mean participation ratio at Γ", "per cent of the infrared intensity at Γ, by the Born charges of cells 1 and 4"], "by_wavenumber_per_cm": {"0 to 100": [0.1, 7.44, 1.9, null, 0.0], "100 to 200": [1.3, 2.947, 11.1, 0.17, 1.8], "200 to 300": [3.6, 1.468, 14.7, 0.39, 4.2], "300 to 400": [6.3, 1.017, 15.9, 0.46, 5.0], "400 to 500": [8.5, 0.864, 15.7, 0.48, 4.7], "500 to 600": [9.8, 0.8, 14.1, 0.5, 6.6], "600 to 700": [9.8, 0.741, 10.8, 0.52, 6.4], "700 to 800": [9.5, 0.632, 7.1, 0.51, 5.4], "800 to 900": [8.5, 0.52, 4.0, 0.47, 6.5], "900 to 1000": [9.1, 0.379, 2.4, 0.42, 9.8], "1000 to 1100": [9.7, 0.248, 1.3, 0.38, 10.5], "1100 to 1200": [9.5, 0.15, 0.6, 0.33, 14.7], "1200 to 1300": [7.8, 0.09, 0.2, 0.21, 9.1], "1300 to 1400": [4.4, 0.041, 0.0, 0.11, 8.2], "1400 to 1500": [1.8, 0.012, 0.0, 0.05, 4.9], "1500 to 1600": [0.3, 0.004, 0.0, 0.03, 2.1], "1600 to 1700": [0.1, 0.0, 0.0, 0.02, 0.2]}}, "run_times": ["r²SCAN+rVV10 relaxation, perturbation theory with a field and Allen–Feldman sums in our DFT code, 2 runs (100 atoms): 403 to 417 s each on 16 vCPUs (AMD EPYC).", "r²SCAN+rVV10 relaxation, perturbation theory and Allen–Feldman sums in our DFT code, 4 runs (100 atoms): 260 to 279 s each on 16 vCPUs (AMD EPYC)."]}